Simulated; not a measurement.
{"series": "The Σ27 (115)[1-10] symmetric tilt boundary in bcc crystals", "what_changes": "the crystal", "about": "These values are gathered from the members' own records, and the series may have further members that aren't given here. A pair of members is compared in the methods that have both. The methods disagree on it if two put it in opposite orders, each by more than any stated margin, and it's otherwise too close to tell if one is within that margin. Signs are counted likewise. A percentage is null where the mean size is within the margin. Agreement between methods doesn't show that they're right.", "quantities": [{"quantity": "the boundary's energy, in J/m²", "methods_and_checks": ["DFT at 0 K in the DFT code, on the lowest form that a search with potentials found, but for any that was set aside. r²SCAN relaxed it, and PBEsol and RPBE are single points, scaled to their own bulk volumes. The parted faces keep the boundary's repeat, with no larger reconstruction, and may keep part of the boundary. This sort missed its lab check, of clean boundaries in metals. The median of three of our higher-energy boundaries stood for a polycrystal. The energies were measured hot, and ours are at 0 K. Works of separation are unchecked."], "members": [{"member": "Mo", "r²SCAN": 2.289, "PBEsol": 2.244, "RPBE": 2.041}, {"member": "Ta", "note": "The grains are distorted even in their middles (an atom's neighbours lie up to 0.16 Å from their places), so the two boundaries interact. ", "r²SCAN": 1.492, "PBEsol": 1.557, "RPBE": 1.379}, {"member": "W", "r²SCAN": 2.909, "PBEsol": 2.803, "RPBE": 2.585}], "agreement": {"margin": 0.02, "all methods": {"on_each_member's_sign": {"agree": 3, "disagree": 0}, "on_each_pair's_order": {"agree": 3, "disagree": 0}}, "PBEsol against r²SCAN": {"on_each_member's_sign": {"agree": 3, "disagree": 0}, "on_each_pair's_order": {"agree": 3, "disagree": 0}, "mean_difference": -0.0287, "mean_absolute_difference_as_percent_of_the_mean_size": 3.2, "mean_absolute_difference_in_changes_between_members_as_percent_of_their_mean_size": 12.1}, "RPBE against r²SCAN": {"on_each_member's_sign": {"agree": 3, "disagree": 0}, "on_each_pair's_order": {"agree": 3, "disagree": 0}, "mean_difference": -0.228, "mean_absolute_difference_as_percent_of_the_mean_size": 10.2, "mean_absolute_difference_in_changes_between_members_as_percent_of_their_mean_size": 14.9}}}, {"quantity": "the work of separation, in J/m²", "methods_and_checks": ["DFT at 0 K in the DFT code, on the lowest form that a search with potentials found, but for any that was set aside. r²SCAN relaxed it, and PBEsol and RPBE are single points, scaled to their own bulk volumes. The parted faces keep the boundary's repeat, with no larger reconstruction, and may keep part of the boundary. This sort missed its lab check, of clean boundaries in metals. The median of three of our higher-energy boundaries stood for a polycrystal. The energies were measured hot, and ours are at 0 K. Works of separation are unchecked."], "members": [{"member": "Mo", "r²SCAN": 4.49, "PBEsol": 4.78, "RPBE": 3.86}, {"member": "Ta", "note": "The grains are distorted even in their middles (an atom's neighbours lie up to 0.16 Å from their places), so the two boundaries interact. ", "r²SCAN": 4.34, "PBEsol": 4.43, "RPBE": 3.7}, {"member": "W", "r²SCAN": 5.34, "PBEsol": 5.52, "RPBE": 4.64}], "agreement": {"margin": 0.04, "all methods": {"on_each_member's_sign": {"agree": 3, "disagree": 0}, "on_each_pair's_order": {"agree": 3, "disagree": 0}}, "PBEsol against r²SCAN": {"on_each_member's_sign": {"agree": 3, "disagree": 0}, "on_each_pair's_order": {"agree": 3, "disagree": 0}, "mean_difference": 0.187, "mean_absolute_difference_as_percent_of_the_mean_size": 4.0, "mean_absolute_difference_in_changes_between_members_as_percent_of_their_mean_size": 20.0}, "RPBE against r²SCAN": {"on_each_member's_sign": {"agree": 3, "disagree": 0}, "on_each_pair's_order": {"agree": 3, "disagree": 0}, "mean_difference": -0.657, "mean_absolute_difference_as_percent_of_the_mean_size": 13.9, "mean_absolute_difference_in_changes_between_members_as_percent_of_their_mean_size": 7.0}}}, {"quantity": "the excess volume, in Å³/Å²", "methods_and_checks": ["DFT at 0 K in the DFT code, on the lowest form that a search with potentials found, but for any that was set aside. r²SCAN relaxed it, and PBEsol and RPBE are single points, scaled to their own bulk volumes. The parted faces keep the boundary's repeat, with no larger reconstruction, and may keep part of the boundary. This sort missed its lab check, of clean boundaries in metals. The median of three of our higher-energy boundaries stood for a polycrystal. The energies were measured hot, and ours are at 0 K. Works of separation are unchecked."], "members": [{"member": "Mo", "r²SCAN": 0.29}, {"member": "Ta", "note": "The grains are distorted even in their middles (an atom's neighbours lie up to 0.16 Å from their places), so the two boundaries interact. ", "r²SCAN": 0.28}, {"member": "W", "r²SCAN": 0.35}]}]}